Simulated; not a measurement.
{"formula": "MnSeO4", "space_group": "Pnma", "property": "vacancy", "of": {"defect": "O vacancy", "site": ["O", "8d", 0.1263, 0.0541, 0.3363], "charge": 0}, "method": {"name": "r²SCAN+U (U = 1.7 eV on Mn) supercell, relaxed in a fixed cell", "program": "dft", "known_error": ""}, "notes": ["It is in an antiferromagnetic supercell of 96 atoms that repeats every 11.6 Å.", "With a U, the energy of elemental O has a shift that is fitted to measured formation enthalpies.", "In the compound the chemical potential of O is at most its element's, and wherever it is lower, the vacancy costs less by as much.", "Only the neutral defect was calculated, though in a crystal with a gap a charged one may cost less.", "An element's sites are numbered in the order in which the structure lists them.", "The remaining notes are on the crystal's structure and ground state.", "In our tests on oxides of divalent Mn or Ni, the gap in r²SCAN with a U was mostly too narrow, by up to 1.8 eV.", "r²SCAN+U can choose the wrong magnetic order, or give one to a crystal that really has none."], "caution": "Some of these results are doubtful; see the notes after them.", "values": {"formation_energy_with_its_atom_put_in_its_element_eV": 1.17, "element_as": "O₂'s fitted energy", "change_of_net_moment_muB": 0.0}, "structure": {"cell": {"a": 9.292, "b": 7.007, "c": 4.998}, "sites": [["Mn", "4a", 0, 0, 0], ["Se", "4c", 0.181, 0.25, 0.4815], ["O", "4c", 0.1236, 0.25, 0.7954], ["O", "4c", 0.3603, 0.25, 0.4575], ["O", "8d", 0.1263, 0.0541, 0.3363]], "relaxed_in": "r²SCAN+U (U = 1.7 eV on Mn)", "starting_structure": "a measured one from the Crystallography Open Database"}, "ground_state": {"method": "r²SCAN+U", "program": "dft", "energy_above_hull_meV_per_atom": 61, "magnetic_order": "antiferromagnetic"}, "notes_on_the_results": {"notes": ["Of the sites that DFT relaxed, the cheapest is O3.", "Relaxing moves the nearest atom, Se, by 0.27 Å inwards.", "The crystal's gap in r²SCAN+U is 2.57 eV, and the vacancy leaves no level deep in it, and no free electrons or holes. Its filled levels lie in the valence band or near it, so any electrons that it frees lie that low, which doesn't rule out a deep donor.", "Taken as a simple anion's, the vacancy frees two electrons. A U can hold them on single atoms, so relaxations were started with them on chosen atoms, and with none chosen. In the lowest, no single atom with a U takes up much of them. Every start ended in that state. Other placements may be lower.", "A learned potential (PET-OMat) gave DFT its first guesses, and found no other low minimum by pushing the atoms around this vacancy. Also relaxed: O1, 0.07 eV higher (its largest move is Mn's 0.37 Å and its highest filled level lies about 0.3 eV above the valence band); O2, 0.55 eV higher (its largest move is Se's 0.22 Å)."]}, "run_times": {"this_property": ["The learned potential PET-OMat, relaxations of a supercell with a vacancy (95 atoms, 3 defect positions): 2.4 min on 16 vCPUs (AMD EPYC).", "r²SCAN+U relaxation in a fixed cell, 10 runs (4 k-points, spin-polarised, 6 steps): from 56 s to 2.1 min (both of those: 95 atoms) on 16 vCPUs, summing to 17 min.", "r²SCAN+U single point (24 atoms, 16 k-points, spin-polarised): 39 s on 4 vCPUs (Intel Xeon).", "r²SCAN+U single point, 3 runs (spin-polarised): from 15 s (24 atoms, 64 k-points) to 2.9 min (95 atoms, 16 k-points) on 16 vCPUs (Intel Xeon), summing to 5.8 min.", "Together these used 6.8 vCPU-hours.", "Its runs, timed or not, include those on the perfect crystal, but not any shared ones behind its element's energy."]}}